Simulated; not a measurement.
{"formula": "Ca2Pd2P", "space_group": "Immm", "property": "plasma frequency and Fermi velocity", "method": {"name": "r²SCAN", "program": "The DFT code and BoltzTraP2 26.3.1", "known_error": "In our tests on 28 metals, its plasma frequencies missed the measured ones by 13% in the median and were mostly too high, most of all in the magnets Fe and FeSn, at 1.7 and 2.6 times the measured."}, "notes": ["BoltzTraP2 interpolated the bands from 908 irreducible k-points. The sums over the Fermi surface are at 300 K, without spin–orbit coupling. The plasma frequency is Drude's, unscreened. All electrons are taken to have one mean free path λ, which isn't calculated. Correlations that make electrons heavier are left out."], "values": {"plasma_frequency_eV": 3.7, "rms_fermi_velocity_1e5_m_per_s": 7.27, "resistivity_times_mean_free_path_1e-16_ohm_m2": 27.8, "lowest_plasma_frequency_eV": 0.34, "highest_plasma_frequency_eV": 6.1, "resistivity_times_mean_free_path_along_best_axis_1e-16_ohm_m2": 10.7, "resistivity_times_mean_free_path_along_worst_axis_1e-16_ohm_m2": null}, "structure": {"cell": {"a": 4.268, "b": 5.467, "c": 8.576}, "sites": [["Ca", "4i", 0, 0, 0.3063], ["Pd", "4g", 0, 0.2483, 0], ["P", "2b", 0, 0.5, 0.5]], "relaxed_in": "r²SCAN", "starting_structure": "a calculated one from the Alexandria database"}, "ground_state": {"method": "r²SCAN", "program": "dft", "energy_above_hull_meV_per_atom": 101, "magnetic_order": "none"}, "notes_on_the_results": {"notes": ["The plasma frequency is 6.10 eV along a, 1.93 along b and 0.34 along c, with a root mean square of 3.70. On their own k-mesh, these sums have 0.20 states per eV and atom at the Fermi level.", "The resistivity times λ is 10.7 × 10⁻¹⁶ Ω m² along a, 71.1 along b and 1900 along c, with a harmonic mean of 27.8. A product of over 999 isn't given as a value, since it is only rough, and the k-mesh's noise can make it far too low."]}, "run_times": {"this_property": ["r²SCAN single point with band energies, 4 runs (5 atoms, 480 k-points): from 15 s (bands at 130 k-points) to 44 s (bands at 320 k-points) on 4 vCPUs (Intel Xeon), summing to 1.7 min.", "r²SCAN single point with band energies (5 atoms, 480 k-points, bands at 908 k-points): 9 s on 16 vCPUs (Intel Xeon).", "BoltzTraP2, band interpolation and Boltzmann transport, 3 runs (5 atoms): from 5 s (2 bands, 130 irreducible k-points) to 7 s (3 bands, 908 irreducible k-points) on 4 vCPUs (AMD EPYC), summing to 17 s.", "Together these used 10 vCPU-minutes."]}}